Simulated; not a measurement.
{"material": "amorphous ZrO₂ on InAs", "family": "amorphous insulators on silicon, germanium and other cubic channels", "design": {"channel": "InAs", "host": "Zr", "guest": "Zr", "share": 0.1, "nitrogen": 0}, "what": "one periodic stack of amorphous ZrO₂ and InAs(001), with two interfaces", "formula": "In48Zr50As40O112", "method": "A stack is periodic, with two abrupt interfaces on InAs(001), and has no native oxide, interlayer, hydrogen or fixed charge. Both of the channel's faces end in In. The insulator has just enough extra anions to take the electrons of the faces' cut bonds. The insulator was melted and quenched between the faces by the learned potential PET-MAD, with every mass set to 25 u, under restraints that keep the channel whole, its back bonds free of anions, the anions apart and the film unpolarised. Then r²SCAN relaxed it for up to about eight steps at one k-point, with the channel's inner planes held, and lined up the two sides by the potentials at their atoms. The insulator's edges are medians over 6 cells of the glass alone, which PET-MAD quenched and r²SCAN relaxed. They are from PBE0 with 1/ε∞ of exact exchange, in one snapshot of PET-MAD's zero-point and 300 K vibrations. The channel's edges are HSE06's at r²SCAN's lattice, with the valence edge raised as spin–orbit coupling raises r²SCAN's. The code is our DFT code, but for the channel's lattice and spin–orbit shift and the glass's ε∞, which are VASP's.", "check_against_measurements": {"summary": "This method failed its check, against internal photoemission from one group on 12 channels and photoemission from seven groups on silicon. Between channels, a change in the insulator's conduction edge over the channel's valence edge was 0.68 eV off (root mean square), where 0.5 was allowed and predicting no change gives 0.70. A change of insulator was 0.69 eV off for electrons, against 0.64, and 0.87 for holes, against 0.92. Without silica, both were about twice as far off as predicting no change. Against internal photoemission, the conduction edges of insulators other than silica lay 0.5 eV too low on silicon, on average, and 0.5 eV too high on germanium. Barriers for holes were 0.7 eV too high on average, and Al₂O₃'s and HfO₂'s on silicon 0.9 to 2.3 eV too high. Nine of the alloy channels weren't compared, SiGe among them. The channel's gap, which the barrier for electrons subtracts, is unchecked, as are the density, the permittivity and the bonds.", "properties": {}}, "caveats": ["The potential feels no long-range field, and it sets where the ions near the interface end up, and so the interface's dipole. Melting eight pairs again in r²SCAN moved their mean barriers by up to 0.7 eV, and the standard errors leave that out.", "A stack has a gap if r²SCAN gives it over 0.3 eV at its one k-point. The others are averaged in, and the mean is unsound if they are the majority.", "By our own rule, a cell is partly crystallised if its cations' strongest Bragg peak is over half a perfect crystal's. Glassy ones have 0.15 to 0.4 of it, and some lie between.", "The hybrid's gaps of these glasses can miss those of real films by about 2 eV either way. Silica's is 9.9 eV against a measured 8.9 (Afanas'ev and Stesmans, 2000)."], "this_stack": {"electron_barrier_ev": 2.598, "hole_barrier_ev": 2.613, "r2scan_gap_at_one_k_point_ev": 1.207}, "mean_of_all_stacks": {"electron_barrier_ev": 2.858, "hole_barrier_ev": 2.354, "percent_with_a_gap": 100.0}, "partly_crystallised": false, "strongest_bragg_peak_of_the_cations": 0.242, "mean_atom_of_the_channel_faces": {"bonds_to_insulator_anions": 2.438, "bonds_to_insulator_cations": 0.062, "bonds_along_the_face": 0.0, "share_with_under_four_bonds": 0.0}, "largest_force_left_ev_angstrom": 0.093, "quench_ps": 13.8, "structure_from_learned_potential": {"lattice_angstrom": [[12.219, 0.0, 0.0], [0.0, 12.219, 0.0], [0.0, 0.0, 31.898]], "sites_fractional": [["In", 0.0051, 0.0294, 0.479], ["In", 0.2121, 0.2506, 0.4694], ["In", 0.9595, 0.4953, 0.4701], ["In", 0.2084, 0.7523, 0.491], ["In", 0.525, 0.0251, 0.4779], ["In", 0.7523, 0.2507, 0.4857], ["In", 0.5221, 0.5506, 0.4808], ["In", 0.7497, 0.7464, 0.4861], ["As", 0.109, 0.3898, 0.4238], ["As", 0.3745, 0.1354, 0.4343], ["As", 0.125, 0.8879, 0.4336], ["As", 0.3633, 0.6431, 0.4368], ["As", 0.6207, 0.3829, 0.4355], ["As", 0.865, 0.1317, 0.4297], ["As", 0.6337, 0.8803, 0.432], ["As", 0.8633, 0.6418, 0.4266], ["In", 0.9961, 0.2485, 0.3806], ["In", 0.257, 0.0041, 0.3839], ["In", 0.0053, 0.7567, 0.3831], ["In", 0.2573, 0.5081, 0.3836], ["In", 0.502, 0.2584, 0.3846], ["In", 0.7494, 0.9993, 0.3817], ["In", 0.501, 0.7544, 0.3855], ["In", 0.7456, 0.4973, 0.383], ["As", 0.125, 0.125, 0.3352], ["As", 0.375, 0.375, 0.3352], ["As", 0.125, 0.625, 0.3352], ["As", 0.375, 0.875, 0.3352], ["As", 0.625, 0.125, 0.3352], ["As", 0.875, 0.375, 0.3352], ["As", 0.625, 0.625, 0.3352], ["As", 0.875, 0.875, 0.3352], ["In", 0.0, 0.0, 0.2873], ["In", 0.25, 0.25, 0.2873], ["In", 0.0, 0.5, 0.2873], ["In", 0.25, 0.75, 0.2873], ["In", 0.5, 0.0, 0.2873], ["In", 0.75, 0.25, 0.2873], ["In", 0.5, 0.5, 0.2873], ["In", 0.75, 0.75, 0.2873], ["As", 0.125, 0.375, 0.2394], ["As", 0.375, 0.125, 0.2394], ["As", 0.125, 0.875, 0.2394], ["As", 0.375, 0.625, 0.2394], ["As", 0.625, 0.375, 0.2394], ["As", 0.875, 0.125, 0.2394], ["As", 0.625, 0.875, 0.2394], ["As", 0.875, 0.625, 0.2394], ["In", 0.0, 0.25, 0.1915], ["In", 0.25, 0.0, 0.1915], ["In", 0.0, 0.75, 0.1915], ["In", 0.25, 0.5, 0.1915], ["In", 0.5, 0.25, 0.1915], ["In", 0.75, 0.0, 0.1915], ["In", 0.5, 0.75, 0.1915], ["In", 0.75, 0.5, 0.1915], ["As", 0.125, 0.125, 0.1436], ["As", 0.375, 0.375, 0.1436], ["As", 0.125, 0.625, 0.1436], ["As", 0.375, 0.875, 0.1436], ["As", 0.625, 0.125, 0.1436], ["As", 0.875, 0.375, 0.1436], ["As", 0.625, 0.625, 0.1436], ["As", 0.875, 0.875, 0.1436], ["In", 0.0036, 0.0001, 0.0918], ["In", 0.2509, 0.2477, 0.0934], ["In", 0.0044, 0.4957, 0.0971], ["In", 0.2496, 0.7513, 0.095], ["In", 0.5041, 0.0023, 0.0939], ["In", 0.7557, 0.2416, 0.0942], ["In", 0.4998, 0.5029, 0.0948], ["In", 0.7534, 0.7489, 0.0966], ["As", 0.1211, 0.374, 0.0458], ["As", 0.3855, 0.1322, 0.0423], ["As", 0.1294, 0.8693, 0.0441], ["As", 0.3833, 0.6341, 0.0454], ["As", 0.635, 0.3799, 0.0482], ["As", 0.8746, 0.1236, 0.0394], ["As", 0.6498, 0.8889, 0.0485], ["As", 0.8812, 0.6227, 0.051], ["In", 0.974, 0.2804, 0.9939], ["In", 0.2877, 0.9739, 0.9996], ["In", 0.9992, 0.7329, 0.9966], ["In", 0.2414, 0.5114, 0.0023], ["In", 0.4932, 0.2899, 0.9986], ["In", 0.7833, 0.9719, 0.9851], ["In", 0.526, 0.7624, 0.0041], ["In", 0.7707, 0.4936, 0.0019], ["Zr", 0.5485, 0.6503, 0.7628], ["Zr", 0.0697, 0.4672, 0.8218], ["Zr", 0.6368, 0.3868, 0.7686], ["Zr", 0.8216, 0.6169, 0.6348], ["Zr", 0.1077, 0.5908, 0.9149], ["O", 0.0523, 0.3027, 0.7377], ["O", 0.3116, 0.3741, 0.7016], ["O", 0.3831, 0.042, 0.8128], ["O", 0.7067, 0.746, 0.7751], ["Zr", 0.4069, 0.812, 0.6886], ["O", 0.8713, 0.9596, 0.5996], ["O", 0.5596, 0.7646, 0.7107], ["O", 0.0687, 0.057, 0.6195], ["O", 0.0059, 0.7778, 0.6933], ["Zr", 0.0581, 0.0491, 0.9202], ["O", 0.7923, 0.6234, 0.8662], ["O", 0.6488, 0.1011, 0.5174], ["O", 0.8927, 0.4557, 0.8341], ["Zr", 0.0285, 0.4658, 0.7158], ["Zr", 0.369, 0.7042, 0.8569], ["O", 0.17, 0.0075, 0.9572], ["O", 0.4796, 0.8368, 0.62], ["Zr", 0.2187, 0.2734, 0.7478], ["O", 0.0325, 0.5034, 0.5266], ["O", 0.4868, 0.494, 0.7695], ["Zr", 0.3926, 0.4371, 0.8206], ["O", 0.4304, 0.8908, 0.9768], ["Zr", 0.3823, 0.1005, 0.6601], ["O", 0.9279, 0.1652, 0.7859], ["Zr", 0.1955, 0.9625, 0.5851], ["O", 0.1609, 0.4644, 0.7637], ["O", 0.6287, 0.9689, 0.7559], ["Zr", 0.1111, 0.7897, 0.8432], ["O", 0.891, 0.1145, 0.5323], ["O", 0.6987, 0.5405, 0.7742], ["O", 0.763, 0.3589, 0.8843], ["O", 0.9608, 0.5599, 0.6637], ["O", 0.4917, 0.0845, 0.6088], ["O", 0.4916, 0.71, 0.8123], ["O", 0.7042, 0.0955, 0.6031], ["Zr", 0.2564, 0.9627, 0.7803], ["Zr", 0.7716, 0.0075, 0.5494], ["Zr", 0.5243, 0.5177, 0.598], ["Zr", 0.0371, 0.0858, 0.8221], ["O", 0.2796, 0.2568, 0.9165], ["O", 0.1758, 0.1232, 0.7803], ["Zr", 0.172, 0.4812, 0.5499], ["O", 0.5829, 0.7065, 0.5063], ["Zr", 0.7545, 0.4751, 0.5464], ["O", 0.2474, 0.6196, 0.532], ["O", 0.0639, 0.9156, 0.8798], ["Zr", 0.7972, 0.0331, 0.8833], ["O", 0.7918, 0.3183, 0.7749], ["O", 0.7142, 0.9636, 0.6718], ["O", 0.2231, 0.1234, 0.5677], ["Zr", 0.2396, 0.6228, 0.7546], ["O", 0.1664, 0.5845, 0.6083], ["Zr", 0.1285, 0.3039, 0.894], ["O", 0.8781, 0.4012, 0.9649], ["Zr", 0.8483, 0.0741, 0.6447], ["O", 0.4038, 0.0431, 0.914], ["O", 0.7907, 0.6216, 0.5286], ["Zr", 0.5169, 0.8003, 0.5524], ["O", 0.3848, 0.416, 0.9824], ["O", 0.0742, 0.3148, 0.5791], ["O", 0.8818, 0.988, 0.8266], ["O", 0.3057, 0.5866, 0.8091], ["Zr", 0.5199, 0.9222, 0.9245], ["O", 0.2117, 0.4149, 0.8519], ["O", 0.3409, 0.9094, 0.7318], ["O", 0.1335, 0.6369, 0.9761], ["O", 0.405, 0.537, 0.8796], ["O", 0.3797, 0.6791, 0.7295], ["O", 0.9296, 0.7119, 0.6069], ["O", 0.4876, 0.19, 0.6967], ["Zr", 0.1237, 0.0548, 0.6809], ["Zr", 0.8559, 0.4899, 0.9042], ["O", 0.8497, 0.8954, 0.7473], ["Zr", 0.7842, 0.8653, 0.8141], ["O", 0.4363, 0.6525, 0.577], ["O", 0.8546, 0.4631, 0.5988], ["O", 0.9215, 0.7563, 0.8048], ["Zr", 0.7776, 0.732, 0.9247], ["O", 0.291, 0.4205, 0.5945], ["Zr", 0.5901, 0.216, 0.5759], ["O", 0.7429, 0.5705, 0.9442], ["O", 0.6568, 0.9598, 0.8417], ["O", 0.5762, 0.382, 0.8278], ["O", 0.4538, 0.2348, 0.5433], ["O", 0.624, 0.7828, 0.9473], ["O", 0.1149, 0.8144, 0.6047], ["Zr", 0.0349, 0.1573, 0.5649], ["O", 0.598, 0.1808, 0.7702], ["O", 0.8332, 0.404, 0.4969], ["O", 0.0627, 0.9709, 0.544], ["O", 0.212, 0.4638, 0.9352], ["O", 0.3333, 0.3104, 0.7872], ["O", 0.9027, 0.3623, 0.6879], ["O", 0.6728, 0.0078, 0.9315], ["O", 0.6703, 0.5742, 0.609], ["Zr", 0.6195, 0.0958, 0.7161], ["O", 0.0881, 0.9306, 0.8001], ["O", 0.1607, 0.1301, 0.8696], ["O", 0.4171, 0.3152, 0.8665], ["O", 0.1601, 0.5812, 0.6947], ["Zr", 0.2813, 0.706, 0.5898], ["O", 0.7606, 0.165, 0.6951], ["O", 0.7294, 0.1739, 0.8542], ["O", 0.0523, 0.2204, 0.9408], ["O", 0.5236, 0.146, 0.8607], ["O", 0.0359, 0.2997, 0.8354], ["Zr", 0.9729, 0.8252, 0.56], ["O", 0.7681, 0.7136, 0.6791], ["Zr", 0.5897, 0.9597, 0.6257], ["O", 0.362, 0.2465, 0.6324], ["O", 0.9363, 0.1437, 0.8716], ["O", 0.1251, 0.9429, 0.7236], ["Zr", 0.0723, 0.6928, 0.6497], ["O", 0.8552, 0.8137, 0.972], ["O", 0.7977, 0.8477, 0.8798], ["Zr", 0.0068, 0.8385, 0.7507], ["Zr", 0.8605, 0.2784, 0.8354], ["Zr", 0.2512, 0.4716, 0.6544], ["Zr", 0.5552, 0.0562, 0.8097], ["O", 0.2126, 0.7084, 0.8878], ["Zr", 0.7154, 0.8319, 0.717], ["Zr", 0.6039, 0.2865, 0.8777], ["O", 0.6515, 0.8873, 0.5709], ["O", 0.2848, 0.7389, 0.6523], ["O", 0.8961, 0.024, 0.9367], ["O", 0.5545, 0.3493, 0.6155], ["Zr", 0.3674, 0.4053, 0.9192], ["O", 0.9642, 0.106, 0.6923], ["O", 0.9491, 0.6427, 0.9281], ["O", 0.2434, 0.1563, 0.6989], ["O", 0.0228, 0.4444, 0.8976], ["O", 0.908, 0.2088, 0.6135], ["O", 0.0517, 0.7491, 0.5185], ["Zr", 0.3141, 0.2627, 0.5707], ["O", 0.2627, 0.9867, 0.6444], ["O", 0.4993, 0.9835, 0.6816], ["O", 0.706, 0.3004, 0.5476], ["O", 0.4547, 0.8148, 0.8869], ["O", 0.0601, 0.6185, 0.8477], ["O", 0.6023, 0.3818, 0.7079], ["O", 0.5328, 0.3167, 0.9341], ["O", 0.4255, 0.5048, 0.651], ["O", 0.8423, 0.8744, 0.5193], ["O", 0.1081, 0.3897, 0.6585], ["Zr", 0.8349, 0.6015, 0.8053], ["Zr", 0.9633, 0.3621, 0.6262], ["Zr", 0.4718, 0.3501, 0.6751], ["O", 0.0883, 0.1686, 0.5017], ["O", 0.9568, 0.5384, 0.7651], ["Zr", 0.8922, 0.2334, 0.7303], ["O", 0.2516, 0.3528, 0.52], ["O", 0.5772, 0.4843, 0.5386], ["O", 0.4614, 0.9184, 0.5204], ["Zr", 0.3528, 0.148, 0.874], ["O", 0.2689, 0.8297, 0.823], ["O", 0.1274, 0.7294, 0.7714], ["O", 0.2809, 0.8396, 0.5528]]}, "structure_after_r2scan": {"lattice_angstrom": [[12.219, 0.0, 0.0], [0.0, 12.219, 0.0], [0.0, 0.0, 31.898]], "sites_fractional": [["In", 0.002, 0.0183, 0.4803], ["In", 0.2074, 0.2395, 0.4704], ["In", 0.9572, 0.493, 0.4744], ["In", 0.208, 0.7335, 0.4912], ["In", 0.5223, 0.019, 0.4787], ["In", 0.7471, 0.2446, 0.4848], ["In", 0.5194, 0.5403, 0.4827], ["In", 0.7436, 0.7325, 0.4893], ["As", 0.1061, 0.3856, 0.4267], ["As", 0.3722, 0.1302, 0.4349], ["As", 0.1251, 0.8795, 0.4358], ["As", 0.362, 0.6346, 0.4378], ["As", 0.6173, 0.3786, 0.4357], ["As", 0.8646, 0.126, 0.4312], ["As", 0.6337, 0.8744, 0.4339], ["As", 0.8615, 0.637, 0.4287], ["In", 0.9932, 0.2463, 0.3819], ["In", 0.2529, 0.9996, 0.3848], ["In", 0.0026, 0.7546, 0.3843], ["In", 0.2524, 0.5024, 0.3843], ["In", 0.4982, 0.2543, 0.3847], ["In", 0.7468, 0.9962, 0.3827], ["In", 0.4991, 0.7531, 0.3866], ["In", 0.7446, 0.4952, 0.3839], ["As", 0.125, 0.125, 0.3352], ["As", 0.375, 0.375, 0.3352], ["As", 0.125, 0.625, 0.3352], ["As", 0.375, 0.875, 0.3352], ["As", 0.625, 0.125, 0.3352], ["As", 0.875, 0.375, 0.3352], ["As", 0.625, 0.625, 0.3352], ["As", 0.875, 0.875, 0.3352], ["In", 0.0, 0.0, 0.2873], ["In", 0.25, 0.25, 0.2873], ["In", 0.0, 0.5, 0.2873], ["In", 0.25, 0.75, 0.2873], ["In", 0.5, 0.0, 0.2873], ["In", 0.75, 0.25, 0.2873], ["In", 0.5, 0.5, 0.2873], ["In", 0.75, 0.75, 0.2873], ["As", 0.125, 0.375, 0.2394], ["As", 0.375, 0.125, 0.2394], ["As", 0.125, 0.875, 0.2394], ["As", 0.375, 0.625, 0.2394], ["As", 0.625, 0.375, 0.2394], ["As", 0.875, 0.125, 0.2394], ["As", 0.625, 0.875, 0.2394], ["As", 0.875, 0.625, 0.2394], ["In", 0.0, 0.25, 0.1915], ["In", 0.25, 0.0, 0.1915], ["In", 0.0, 0.75, 0.1915], ["In", 0.25, 0.5, 0.1915], ["In", 0.5, 0.25, 0.1915], ["In", 0.75, 0.0, 0.1915], ["In", 0.5, 0.75, 0.1915], ["In", 0.75, 0.5, 0.1915], ["As", 0.125, 0.125, 0.1436], ["As", 0.375, 0.375, 0.1436], ["As", 0.125, 0.625, 0.1436], ["As", 0.375, 0.875, 0.1436], ["As", 0.625, 0.125, 0.1436], ["As", 0.875, 0.375, 0.1436], ["As", 0.625, 0.625, 0.1436], ["As", 0.875, 0.875, 0.1436], ["In", 0.005, 0.9979, 0.0912], ["In", 0.2514, 0.2456, 0.0935], ["In", 0.0056, 0.4939, 0.097], ["In", 0.2491, 0.751, 0.0943], ["In", 0.5027, 0.0018, 0.0941], ["In", 0.7574, 0.2398, 0.0945], ["In", 0.4994, 0.5022, 0.0952], ["In", 0.7534, 0.7485, 0.0969], ["As", 0.1185, 0.3679, 0.0462], ["As", 0.3824, 0.1269, 0.0422], ["As", 0.1264, 0.865, 0.0427], ["As", 0.3815, 0.63, 0.0452], ["As", 0.633, 0.3763, 0.0497], ["As", 0.8703, 0.1169, 0.04], ["As", 0.646, 0.8854, 0.0491], ["As", 0.8796, 0.6203, 0.0519], ["In", 0.9692, 0.2733, 0.9954], ["In", 0.286, 0.9695, 0.9976], ["In", 0.9942, 0.7246, 0.9952], ["In", 0.2391, 0.5052, 0.0034], ["In", 0.4915, 0.284, 0.0006], ["In", 0.7752, 0.9611, 0.9858], ["In", 0.5237, 0.7568, 0.0045], ["In", 0.768, 0.49, 0.0037], ["Zr", 0.5427, 0.6327, 0.7649], ["Zr", 0.0612, 0.454, 0.8231], ["Zr", 0.6326, 0.3697, 0.7706], ["Zr", 0.8212, 0.5963, 0.6345], ["Zr", 0.1018, 0.5798, 0.9163], ["O", 0.0495, 0.285, 0.7404], ["O", 0.3101, 0.353, 0.7038], ["O", 0.3756, 0.0262, 0.8148], ["O", 0.7043, 0.7248, 0.7759], ["Zr", 0.4036, 0.7942, 0.6898], ["O", 0.8669, 0.9396, 0.6016], ["O", 0.5563, 0.7459, 0.7124], ["O", 0.0677, 0.0347, 0.6213], ["O", 0.0068, 0.7564, 0.6946], ["Zr", 0.0484, 0.0417, 0.9213], ["O", 0.7883, 0.6091, 0.8681], ["O", 0.6474, 0.0869, 0.5199], ["O", 0.8839, 0.4411, 0.8362], ["Zr", 0.0248, 0.4475, 0.7177], ["Zr", 0.3617, 0.6901, 0.858], ["O", 0.1605, 0.9975, 0.958], ["O", 0.477, 0.8206, 0.622], ["Zr", 0.2153, 0.2545, 0.7497], ["O", 0.0252, 0.4848, 0.532], ["O", 0.4802, 0.4769, 0.7722], ["Zr", 0.3847, 0.4216, 0.8225], ["O", 0.4295, 0.8848, 0.9776], ["Zr", 0.3815, 0.0814, 0.6624], ["O", 0.9271, 0.1499, 0.7883], ["Zr", 0.1971, 0.9419, 0.5865], ["O", 0.1557, 0.4478, 0.7656], ["O", 0.6324, 0.9491, 0.7606], ["Zr", 0.1018, 0.7762, 0.8437], ["O", 0.8938, 0.0904, 0.534], ["O", 0.6929, 0.5222, 0.7771], ["O", 0.7581, 0.3417, 0.8875], ["O", 0.9587, 0.5394, 0.6646], ["O", 0.4903, 0.0664, 0.6109], ["O", 0.4865, 0.6944, 0.8141], ["O", 0.7032, 0.078, 0.6049], ["Zr", 0.252, 0.946, 0.7811], ["Zr", 0.7687, 0.9901, 0.5507], ["Zr", 0.5215, 0.5001, 0.5993], ["Zr", 0.0328, 0.0641, 0.8243], ["O", 0.2731, 0.2471, 0.9192], ["O", 0.1692, 0.1045, 0.7824], ["Zr", 0.1687, 0.4615, 0.5519], ["O", 0.5756, 0.6959, 0.5084], ["Zr", 0.7516, 0.4598, 0.548], ["O", 0.2433, 0.6009, 0.534], ["O", 0.0559, 0.9145, 0.8774], ["Zr", 0.7902, 0.0168, 0.8841], ["O", 0.7871, 0.2991, 0.7763], ["O", 0.7117, 0.9419, 0.6735], ["O", 0.2216, 0.1032, 0.5698], ["Zr", 0.2338, 0.6068, 0.7557], ["O", 0.1646, 0.5621, 0.6106], ["Zr", 0.1232, 0.2942, 0.8954], ["O", 0.8732, 0.3944, 0.9673], ["Zr", 0.8464, 0.0542, 0.6463], ["O", 0.3909, 0.0313, 0.9167], ["O", 0.788, 0.609, 0.5326], ["Zr", 0.502, 0.792, 0.5526], ["O", 0.3828, 0.4092, 0.9844], ["O", 0.0734, 0.2944, 0.5819], ["O", 0.8707, 0.974, 0.8257], ["O", 0.2991, 0.5717, 0.8103], ["Zr", 0.5142, 0.9132, 0.9237], ["O", 0.205, 0.4043, 0.8538], ["O", 0.3391, 0.8928, 0.7333], ["O", 0.1305, 0.6287, 0.9772], ["O", 0.3989, 0.525, 0.881], ["O", 0.3756, 0.6631, 0.7318], ["O", 0.9297, 0.695, 0.6081], ["O", 0.4896, 0.171, 0.6975], ["Zr", 0.1227, 0.0351, 0.6825], ["Zr", 0.8485, 0.4745, 0.9055], ["O", 0.845, 0.8754, 0.7467], ["Zr", 0.7703, 0.856, 0.8128], ["O", 0.4351, 0.6354, 0.5791], ["O", 0.8515, 0.4429, 0.6004], ["O", 0.9139, 0.7441, 0.8063], ["Zr", 0.7721, 0.7205, 0.925], ["O", 0.2868, 0.3995, 0.5965], ["Zr", 0.5901, 0.1974, 0.5763], ["O", 0.7371, 0.5599, 0.9451], ["O", 0.646, 0.9451, 0.8453], ["O", 0.5715, 0.3624, 0.8293], ["O", 0.4519, 0.2148, 0.5449], ["O", 0.6182, 0.7745, 0.9475], ["O", 0.1174, 0.7923, 0.6046], ["Zr", 0.0355, 0.1366, 0.567], ["O", 0.5908, 0.161, 0.7716], ["O", 0.8287, 0.3964, 0.4972], ["O", 0.0655, 0.9497, 0.5457], ["O", 0.209, 0.4555, 0.9372], ["O", 0.3257, 0.2917, 0.7908], ["O", 0.9009, 0.3425, 0.69], ["O", 0.6661, 0.9981, 0.9324], ["O", 0.6679, 0.5522, 0.6113], ["Zr", 0.6184, 0.0731, 0.7185], ["O", 0.082, 0.9125, 0.7996], ["O", 0.1548, 0.1223, 0.8714], ["O", 0.412, 0.3022, 0.8692], ["O", 0.1571, 0.5609, 0.6963], ["Zr", 0.2797, 0.6844, 0.5919], ["O", 0.7585, 0.143, 0.6979], ["O", 0.7235, 0.1585, 0.8557], ["O", 0.0438, 0.2116, 0.9419], ["O", 0.5158, 0.1294, 0.8634], ["O", 0.028, 0.2897, 0.8386], ["Zr", 0.9733, 0.806, 0.5602], ["O", 0.7681, 0.6889, 0.6807], ["Zr", 0.588, 0.9421, 0.6269], ["O", 0.3572, 0.2261, 0.6343], ["O", 0.9302, 0.1258, 0.8725], ["O", 0.1222, 0.9227, 0.7245], ["Zr", 0.0702, 0.6723, 0.6502], ["O", 0.8463, 0.8032, 0.9728], ["O", 0.7903, 0.8346, 0.8795], ["Zr", 0.0014, 0.8196, 0.7516], ["Zr", 0.8551, 0.2618, 0.8365], ["Zr", 0.2482, 0.4494, 0.6564], ["Zr", 0.5461, 0.0409, 0.812], ["O", 0.2035, 0.6985, 0.8886], ["Zr", 0.7137, 0.8075, 0.7166], ["Zr", 0.5985, 0.2704, 0.8798], ["O", 0.6417, 0.8743, 0.5705], ["O", 0.2821, 0.7178, 0.6543], ["O", 0.8885, 0.0115, 0.9383], ["O", 0.552, 0.3297, 0.6165], ["Zr", 0.3634, 0.3943, 0.9214], ["O", 0.9626, 0.0859, 0.6941], ["O", 0.9459, 0.6365, 0.9306], ["O", 0.2442, 0.1336, 0.7023], ["O", 0.0166, 0.4345, 0.9003], ["O", 0.9079, 0.1885, 0.6158], ["O", 0.0511, 0.7291, 0.5183], ["Zr", 0.3119, 0.2427, 0.5723], ["O", 0.2625, 0.9673, 0.6462], ["O", 0.4989, 0.9645, 0.684], ["O", 0.7047, 0.2856, 0.5482], ["O", 0.4446, 0.8021, 0.8883], ["O", 0.0512, 0.6051, 0.8493], ["O", 0.5965, 0.3666, 0.7101], ["O", 0.5272, 0.3036, 0.9361], ["O", 0.4217, 0.4841, 0.6523], ["O", 0.8404, 0.8566, 0.5217], ["O", 0.1053, 0.3679, 0.6616], ["Zr", 0.8293, 0.5894, 0.8068], ["Zr", 0.9613, 0.3426, 0.628], ["Zr", 0.4703, 0.3303, 0.6759], ["O", 0.0888, 0.1533, 0.5041], ["O", 0.9514, 0.5203, 0.7672], ["Zr", 0.8902, 0.2134, 0.7321], ["O", 0.2497, 0.3348, 0.5222], ["O", 0.5748, 0.4696, 0.5397], ["O", 0.4544, 0.9121, 0.5196], ["Zr", 0.3435, 0.1366, 0.8762], ["O", 0.2612, 0.8141, 0.8234], ["O", 0.1199, 0.7103, 0.7741], ["O", 0.2931, 0.8205, 0.5568]]}, "definitions": "The barrier for holes is the channel's valence edge less the insulator's, and that for electrons is the insulator's conduction edge less the channel's. By our own rule, the glass's valence edge passes over one filled level for every 20 anions, which in oxides usually puts it 0.2 to 0.7 eV under the highest, and with nitrogen can put it further. Its conduction edge passes over up to as many empty levels that are spread over fewer than ten atoms.", "run_times": ["r²SCAN and HSE06 on the channel's crystal in our DFT code (8 atoms): 52 s on 16 vCPUs (AMD EPYC).", "melt, quench and vibrations of the glass with PET-MAD, 6 runs (99 atoms): 888 to 1,535 s each on 4 vCPUs (AMD EPYC, Intel Xeon).", "r²SCAN relaxation of the glass in our DFT code, 6 runs (99 atoms): 70 to 394 s each on 16 vCPUs (AMD EPYC, Intel Xeon).", "levels of the glass in our DFT code, once with HSE06 and twice with dielectric-dependent PBE0, 6 runs (99 atoms): 195 to 486 s each on 16 vCPUs (AMD EPYC, Intel Xeon).", "melt and quench of the insulator on the channel with PET-MAD, 10 runs (250 atoms): 930 to 10,585 s each on 16 vCPUs (AMD EPYC, Intel Xeon).", "r²SCAN relaxation of the stack in our DFT code, 10 runs (250 atoms): 260 to 533 s each on 16 vCPUs (AMD EPYC, Intel Xeon)."]}